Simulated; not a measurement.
{"material": "La₀.₅Bi₀.₅ScO₃/LaScO₃ on PbSnO₃(001)", "family": "junctions of perovskite oxides", "design": {"substrate": "PbSnO3", "face": "001", "first": "La0.5Bi0.5ScO3", "second": "LaScO3"}, "junction": "La₀.₅Bi₀.₅ScO₃/LaScO₃ on PbSnO₃(001)", "structure": "perovskite", "substrate": "PbSnO₃", "face": "(001)", "method": {"program": "dft", "version": "0.2.0 for most permittivities and relaxations of superlattices", "settings": "PAW at 520 eV. Each layer is relaxed in r²SCAN as a strained bulk crystal. Its band edges are those of a dielectric-dependent hybrid, which is PBE0 with its share of exact exchange set once to the inverse of the layer's electronic permittivity in r²SCAN. r²SCAN adds the shifts from a finer k-mesh and from spin–orbit coupling. The potentials at the atoms of an r²SCAN superlattice line up the two layers, whose middles are held while the interfaces relax, and the barriers are the mean of its two interfaces'."}, "check_against_measurements": {"summary": "The barrier for holes was compared with five measured junctions (Schafranek et al., 2011; Treske et al., 2015; Baniecki et al., 2017; Kim et al., 2019; Hoffmann et al., 2026), which are too few for a verdict. Two of the five are photoemission values that their authors think 0.3 and 0.4 eV too small, and two more junctions were left out since laboratories disagree. Its mean error was 0.58 eV in a value, more than the measured values' mean size of 0.34 eV, and 0.43 eV in a change between two junctions, which beats predicting no change (0.73 eV) only through one of the five. Two barriers calculated as 1.1 eV were measured as 0.16 and 0.30 eV, and one calculated as −0.54 eV as 0.15 eV. HSE06, which hadn't been chosen beforehand, did better on the same five, with 0.37 eV in a value and 0.16 eV in a change. The barrier for electrons did worse than predicting no change, with a mean error of 1.2 eV on six junctions, whose values were derived from valence offsets and gaps, or from tunnelling fits that their authors call underestimates (Kim et al., 2017 and 2019; Cho et al., 2021). Alloys and the gaps are unchecked.", "properties": {"barrier for holes": {"bar": "missed, with too few cases, an error in a change of 0.43 eV, against a bar of 0.35 and 0.73 for predicting no change, and an error in a value of 0.58 eV, against a bar of 0.17", "least_change_taken_as_resolved": "0.75 eV"}}, "failed": {"barrier for electrons": "an error in a change of 0.83 eV, against a bar of 0.13 and 0.27 for predicting no change"}}, "warnings": "An alloy is one small ordered cell, the interfaces are undoped, and the atoms don't vibrate. Whether a layer could be grown, or would relax its strain, separate or take another structure, is untested. Each bulk layer keeps a centre of inversion, so a ferroelectric is calculated unpolarised. The superlattice's free planes can polarise. In five junctions with a titanate, barring their moves in the plane changed the r²SCAN line-up by up to 0.05 eV. Relaxed in the DFT code's r²SCAN, eleven alloys' lattice constants lay from 0.1% below to 0.8% above the interpolated ones, so an alloy's strains can be out by that much. Two B cations in equal amounts are in rock-salt order, whose gap may be far from a random alloy's. The layers share an AO plane at one interface and a BO₂ plane at the other, and the barriers are the mean of the two. Those planes leave no charge even where the cations' valences differ, so any electron gas is left out.", "definitions": "The barrier for electrons is the second layer's conduction edge less the first's, and that for holes is the first's valence edge less the second's. Of the four methods, the last is the result, and the only one that the check against measurements speaks of. The substrate only sets the lattice in the plane. Strain is positive under tension, against a lattice that in an alloy is interpolated linearly between calculated ones.", "barriers_from_the_first_layer_into_the_second_eV": {"r²SCAN": {"electrons": 0.487, "holes": 0.425}, "HSE06": {"electrons": 0.858, "holes": 0.656}, "dielectric-dependent hybrid": {"electrons": 0.901, "holes": 0.756}, "that hybrid with spin–orbit coupling": {"electrons": 1.559, "holes": 0.741}}, "calculated_alignment": "straddling (type I)", "layers": [{"material": "La₀.₅Bi₀.₅ScO₃", "is_an_ordered_model_of_an_alloy": true, "strains_along_the_cell_vectors_in_the_plane_percent": [0.77, 0.77], "principal_strains_in_the_plane_percent": [0.77, 0.77], "strain_along_the_growth_percent": -0.47, "mean_bonds_A": {"Sc–O": 2.121}, "mean_B_O_B_angles_degrees": {"in the plane": 146.3, "across the plane": 145.2}, "electronic_permittivity_r2scan": 5.32, "share_of_exact_exchange": 0.188, "orbitals_of_the_edges_r2scan": {"valence": {"O 2p": 0.807, "La 5d": 0.007, "La 4f": 0.01, "Bi 6s": 0.155, "Bi 6p": 0.014}, "conduction": {"O 2s": 0.055, "O 2p": 0.157, "Sc 3d": 0.213, "La 5d": 0.02, "La 4f": 0.03, "Bi 6p": 0.511}}, "gap_eV": {"r²SCAN": 3.51, "HSE06": 4.245, "dielectric-dependent hybrid": 4.499, "that hybrid with spin–orbit coupling": 3.85}, "structure_before_relaxing_A": {"symbols": ["O", "O", "O", "O", "O", "O", "O", "O", "O", "O", "O", "O", "Sc", "Sc", "Sc", "Sc", "La", "Bi", "La", "Bi"], "cell": [[5.759, 0.0, 0.0], [0.0, 5.759, 0.0], [0.0, 0.0, 8.044894]], "positions": [[1.295775, 1.583725, -0.201128], [4.175275, 1.295775, 0.201128], [1.583725, 4.463225, -0.201128], [4.463225, 4.175275, 0.201128], [0.287942, 0.0, 2.011224], [2.591558, 2.8795, 2.011224], [1.295775, 1.583725, 4.223575], [4.175275, 1.295775, 3.821319], [1.583725, 4.463225, 4.223575], [4.463225, 4.175275, 3.821319], [-0.287942, 0.0, 6.033671], [3.167442, 2.8795, 6.033671], [0.0, 0.0, 0.0], [2.8795, 2.8795, 0.0], [0.0, 0.0, 4.022447], [2.8795, 2.8795, 4.022447], [2.8795, 0.0, 2.011224], [0.0, 2.8795, 2.011224], [2.8795, 0.0, 6.033671], [0.0, 2.8795, 6.033671]]}, "structure_after_relaxing_A": {"symbols": ["O", "O", "O", "O", "O", "O", "O", "O", "O", "O", "O", "O", "Sc", "Sc", "Sc", "Sc", "La", "Bi", "La", "Bi"], "cell": [[5.759, 0.0, 0.0], [0.0, 5.759, 0.0], [0.0, 0.0, 8.043917]], "positions": [[1.144302, 1.741777, 7.548568], [3.983223, 1.117309, 0.349696], [1.775777, 4.641691, 7.69422], [4.614698, 4.017223, 0.495349], [0.555651, 0.198733, 2.010979], [2.228866, 3.03883, 2.010979], [1.144302, 1.741777, 4.517307], [3.983223, 1.117309, 3.672262], [1.775777, 4.641691, 4.371655], [4.614698, 4.017223, 3.526609], [5.203349, -0.198733, 6.032937], [3.530134, 2.72017, 6.032937], [0.0, -0.0, -0.0], [2.8795, 2.8795, -0.0], [0.0, -0.0, 4.021958], [2.8795, 2.8795, 4.021958], [2.902601, -0.235094, 2.010979], [-0.063227, 2.69811, 2.010979], [2.856399, 0.235094, 6.032937], [0.063227, 3.06089, 6.032937]]}}, {"material": "LaScO₃", "is_an_ordered_model_of_an_alloy": false, "strains_along_the_cell_vectors_in_the_plane_percent": [0.45, 0.45], "principal_strains_in_the_plane_percent": [0.45, 0.45], "strain_along_the_growth_percent": -0.48, "mean_bonds_A": {"Sc–O": 2.109}, "mean_B_O_B_angles_degrees": {"in the plane": 149.5, "across the plane": 146.9}, "electronic_permittivity_r2scan": 4.63, "share_of_exact_exchange": 0.216, "orbitals_of_the_edges_r2scan": {"valence": {"O 2p": 0.959, "La 5p": 0.011, "La 5d": 0.019, "La 4f": 0.006}, "conduction": {"O 2p": 0.021, "Sc 3d": 0.629, "La 5d": 0.097, "La 4f": 0.251}}, "gap_eV": {"r²SCAN": 4.422, "HSE06": 5.76, "dielectric-dependent hybrid": 6.156, "that hybrid with spin–orbit coupling": 6.15}, "structure_before_relaxing_A": {"symbols": ["O", "O", "O", "O", "O", "O", "O", "O", "O", "O", "O", "O", "Sc", "Sc", "Sc", "Sc", "La", "La", "La", "La"], "cell": [[5.759, 0.0, 0.0], [0.0, 5.759, 0.0], [0.0, 0.0, 8.08502]], "positions": [[1.295775, 1.583725, -0.202143], [4.175275, 1.295775, 0.202143], [1.583725, 4.463225, -0.202143], [4.463225, 4.175275, 0.202143], [0.287926, 0.0, 2.021255], [2.591574, 2.8795, 2.021255], [1.295775, 1.583725, 4.244653], [4.175275, 1.295775, 3.840367], [1.583725, 4.463225, 4.244653], [4.463225, 4.175275, 3.840367], [-0.287926, 0.0, 6.063765], [3.167426, 2.8795, 6.063765], [0.0, 0.0, 0.0], [2.8795, 2.8795, 0.0], [0.0, 0.0, 4.04251], [2.8795, 2.8795, 4.04251], [2.8795, 0.0, 2.021255], [0.0, 2.8795, 2.021255], [2.8795, 0.0, 6.063765], [0.0, 2.8795, 6.063765]]}, "structure_after_relaxing_A": {"symbols": ["O", "O", "O", "O", "O", "O", "O", "O", "O", "O", "O", "O", "Sc", "Sc", "Sc", "Sc", "La", "La", "La", "La"], "cell": [[5.759, 0.0, 0.0], [0.0, 5.759, 0.0], [0.0, 0.0, 8.068466]], "positions": [[1.187684, 1.699473, 7.646328], [4.067184, 1.180027, 0.422139], [1.691816, 4.578973, 7.646328], [4.571316, 4.059527, 0.422139], [0.571064, 0.181458, 2.017117], [2.308436, 3.060958, 2.017117], [1.187684, 1.699473, 4.456372], [4.067184, 1.180027, 3.612094], [1.691816, 4.578973, 4.456372], [4.571316, 4.059527, 3.612094], [5.187936, -0.181458, 6.05135], [3.450564, 2.698042, 6.05135], [0.0, 0.0, 0.0], [2.8795, 2.8795, 0.0], [0.0, 0.0, 4.034233], [2.8795, 2.8795, 4.034233], [2.932813, -0.233683, 2.017117], [-0.053313, 2.645817, 2.017117], [2.826187, 0.233683, 6.05135], [0.053313, 3.113183, 6.05135]]}}], "superlattice": {"thicknesses_A": {"La₀.₅Bi₀.₅ScO₃": 22.1, "LaScO₃": 26.2}, "atoms_held": [1, 3, 6, 8, 11, 14, 17, 20, 23, 26, 29, 31, 34, 36, 39, 42, 45, 48, 51, 53, 56, 59, 63, 66, 70, 73, 76, 79, 82, 85, 89, 92, 95, 98, 102, 105, 108, 111, 115, 118], "structure_before_relaxing_A": {"symbols": ["O", "O", "O", "O", "O", "O", "O", "O", "O", "O", "O", "O", "O", "O", "O", "O", "O", "O", "O", "O", "O", "O", "O", "O", "O", "O", "O", "O", "O", "O", "O", "O", "O", "Sc", "Sc", "Sc", "Sc", "Sc", "Sc", "Sc", "Sc", "Sc", "Sc", "Sc", "La", "La", "La", "Bi", "Bi", "Bi", "La", "La", "Bi", "Bi", "Bi", "O", "O", "O", "O", "O", "O", "O", "O", "O", "O", "O", "O", "O", "O", "O", "O", "O", "O", "O", "O", "O", "O", "O", "O", "O", "O", "O", "O", "O", "O", "O", "O", "O", "O", "O", "O", "O", "O", "O", "Sc", "Sc", "Sc", "Sc", "Sc", "Sc", "Sc", "Sc", "Sc", "Sc", "Sc", "Sc", "Sc", "La", "La", "La", "La", "La", "La", "La", "La", "La", "La", "La", "La", "La"], "cell": [[5.759, 0.0, 0.0], [0.0, 5.759, 0.0], [0.0, 0.0, 48.343286]], "positions": [[1.144302, 1.741777, 47.847938], [1.144302, 1.741777, 7.548568], [1.144302, 1.741777, 15.592485], [3.983223, 1.117309, 8.393613], [3.983223, 1.117309, 16.43753], [1.775777, 4.641691, 47.99359], [1.775777, 4.641691, 7.69422], [1.775777, 4.641691, 15.738137], [4.614698, 4.017223, 8.539266], [4.614698, 4.017223, 16.583183], [0.555651, 0.198733, 2.010979], [0.555651, 0.198733, 10.054896], [0.555651, 0.198733, 18.098813], [2.228866, 3.03883, 2.010979], [2.228866, 3.03883, 10.054896], [2.228866, 3.03883, 18.098813], [1.144302, 1.741777, 4.517307], [1.144302, 1.741777, 12.561224], [1.144302, 1.741777, 20.605141], [3.983223, 1.117309, 3.672262], [3.983223, 1.117309, 11.716179], [3.983223, 1.117309, 19.760096], [1.775777, 4.641691, 4.371655], [1.775777, 4.641691, 12.415572], [1.775777, 4.641691, 20.459489], [4.614698, 4.017223, 3.526609], [4.614698, 4.017223, 11.570526], [4.614698, 4.017223, 19.614443], [5.203349, 5.560267, 6.032937], [5.203349, 5.560267, 14.076854], [3.530134, 2.72017, 6.032937], [3.530134, 2.72017, 14.076854], [3.530134, 2.72017, 22.120771], [0.0, 0.0, 0.0], [0.0, 0.0, 8.043917], [0.0, 0.0, 16.087834], [2.8795, 2.8795, 8.043917], [2.8795, 2.8795, 16.087834], [0.0, 0.0, 4.021958], [0.0, 0.0, 12.065875], [0.0, 0.0, 20.109792], [2.8795, 2.8795, 4.021958], [2.8795, 2.8795, 12.065875], [2.8795, 2.8795, 20.109792], [2.902601, 5.523906, 2.010979], [2.902601, 5.523906, 10.054896], [2.902601, 5.523906, 18.098813], [5.695773, 2.69811, 2.010979], [5.695773, 2.69811, 10.054896], [5.695773, 2.69811, 18.098813], [2.856399, 0.235094, 6.032937], [2.856399, 0.235094, 14.076854], [0.063227, 3.06089, 6.032937], [0.063227, 3.06089, 14.076854], [0.063227, 3.06089, 22.120771], [1.187684, 1.699473, 23.71575], [1.187684, 1.699473, 31.784216], [1.187684, 1.699473, 39.852682], [4.067184, 1.180027, 24.560027], [4.067184, 1.180027, 32.628493], [4.067184, 1.180027, 40.696959], [4.067184, 1.180027, 0.422139], [1.691816, 4.578973, 23.71575], [1.691816, 4.578973, 31.784216], [1.691816, 4.578973, 39.852682], [4.571316, 4.059527, 24.560027], [4.571316, 4.059527, 32.628493], [4.571316, 4.059527, 40.696959], [4.571316, 4.059527, 0.422139], [0.571064, 0.181458, 26.155005], [0.571064, 0.181458, 34.223471], [0.571064, 0.181458, 42.291937], [2.308436, 3.060958, 26.155005], [2.308436, 3.060958, 34.223471], [2.308436, 3.060958, 42.291937], [1.187684, 1.699473, 28.59426], [1.187684, 1.699473, 36.662726], [1.187684, 1.699473, 44.731192], [4.067184, 1.180027, 27.749982], [4.067184, 1.180027, 35.818448], [4.067184, 1.180027, 43.886914], [1.691816, 4.578973, 28.59426], [1.691816, 4.578973, 36.662726], [1.691816, 4.578973, 44.731192], [4.571316, 4.059527, 27.749982], [4.571316, 4.059527, 35.818448], [4.571316, 4.059527, 43.886914], [5.187936, 5.577542, 22.120772], [5.187936, 5.577542, 30.189238], [5.187936, 5.577542, 38.257704], [5.187936, 5.577542, 46.32617], [3.450564, 2.698042, 30.189238], [3.450564, 2.698042, 38.257704], [3.450564, 2.698042, 46.32617], [0.0, 0.0, 24.137888], [0.0, 0.0, 32.206354], [0.0, 0.0, 40.27482], [2.8795, 2.8795, 24.137888], [2.8795, 2.8795, 32.206354], [2.8795, 2.8795, 40.27482], [2.8795, 2.8795, -0.0], [0.0, 0.0, 28.172121], [0.0, 0.0, 36.240587], [0.0, 0.0, 44.309053], [2.8795, 2.8795, 28.172121], [2.8795, 2.8795, 36.240587], [2.8795, 2.8795, 44.309053], [2.932813, 5.525317, 26.155005], [2.932813, 5.525317, 34.223471], [2.932813, 5.525317, 42.291937], [5.705687, 2.645817, 26.155005], [5.705687, 2.645817, 34.223471], [5.705687, 2.645817, 42.291937], [2.826187, 0.233683, 22.120772], [2.826187, 0.233683, 30.189238], [2.826187, 0.233683, 38.257704], [2.826187, 0.233683, 46.32617], [0.053313, 3.113183, 30.189238], [0.053313, 3.113183, 38.257704], [0.053313, 3.113183, 46.32617]]}, "structure_after_relaxing_A": {"symbols": ["O", "O", "O", "O", "O", "O", "O", "O", "O", "O", "O", "O", "O", "O", "O", "O", "O", "O", "O", "O", "O", "O", "O", "O", "O", "O", "O", "O", "O", "O", "O", "O", "O", "Sc", "Sc", "Sc", "Sc", "Sc", "Sc", "Sc", "Sc", "Sc", "Sc", "Sc", "La", "La", "La", "Bi", "Bi", "Bi", "La", "La", "Bi", "Bi", "Bi", "O", "O", "O", "O", "O", "O", "O", "O", "O", "O", "O", "O", "O", "O", "O", "O", "O", "O", "O", "O", "O", "O", "O", "O", "O", "O", "O", "O", "O", "O", "O", "O", "O", "O", "O", "O", "O", "O", "O", "Sc", "Sc", "Sc", "Sc", "Sc", "Sc", "Sc", "Sc", "Sc", "Sc", "Sc", "Sc", "Sc", "La", "La", "La", "La", "La", "La", "La", "La", "La", "La", "La", "La", "La"], "cell": [[5.759, 0.0, 0.0], [0.0, 5.759, 0.0], [0.0, 0.0, 48.343286]], "positions": [[1.1972, 1.682033, 47.872273], [1.144302, 1.741777, 7.548568], [1.147131, 1.741928, 15.592323], [3.983223, 1.117309, 8.393613], [3.992408, 1.121318, 16.441197], [1.712244, 4.585015, 47.926935], [1.775777, 4.641691, 7.69422], [1.779707, 4.642025, 15.738844], [4.614698, 4.017223, 8.539266], [4.617481, 4.017925, 16.581998], [0.556577, 0.161746, 2.019629], [0.555651, 0.198733, 10.054896], [0.565899, 0.20396, 18.099296], [2.219021, 3.064942, 2.011155], [2.228866, 3.03883, 10.054896], [2.233293, 3.034107, 18.102008], [1.1386, 1.741373, 4.51977], [1.144302, 1.741777, 12.561224], [1.161925, 1.735989, 20.622525], [3.96693, 1.112804, 3.671496], [3.983223, 1.117309, 11.716179], [4.001468, 1.124946, 19.745245], [1.763493, 4.636929, 4.385624], [1.775777, 4.641691, 12.415572], [1.796866, 4.648537, 20.460789], [4.600371, 4.023832, 3.511429], [4.614698, 4.017223, 11.570526], [4.622756, 4.019165, 19.612369], [5.198123, 5.557468, 6.033494], [5.203349, 5.560267, 14.076854], [3.528932, 2.724122, 6.030849], [3.530134, 2.72017, 14.076854], [3.54155, 2.694854, 22.122778], [0.006923, 0.032062, 0.012322], [0.0, 0.0, 8.043917], [0.004206, -0.002606, 16.088138], [2.8795, 2.8795, 8.043917], [2.882007, 2.879661, 16.089794], [-0.00514, 0.010439, 4.021928], [0.0, 0.0, 12.065875], [0.009075, -0.011062, 20.11109], [2.867677, 2.883201, 4.021105], [2.8795, 2.8795, 12.065875], [2.894441, 2.877549, 20.111352], [2.899733, 5.529699, 2.006527], [2.902601, 5.523906, 10.054896], [2.910721, 5.522482, 18.100387], [5.684647, 2.733958, 2.002925], [5.695773, 2.69811, 10.054896], [5.696964, 2.68729, 18.094357], [2.853176, 0.237372, 6.032316], [2.856399, 0.235094, 14.076854], [0.063575, 3.06727, 6.037225], [0.063227, 3.06089, 14.076854], [0.075922, 3.023228, 22.130429], [1.133236, 1.762235, 23.679993], [1.187684, 1.699473, 31.784216], [1.187176, 1.700216, 39.853055], [4.048061, 1.17537, 24.551196], [4.067184, 1.180027, 32.628493], [4.065433, 1.181381, 40.697997], [3.99793, 1.117321, 0.350356], [1.763768, 4.644226, 23.785137], [1.691816, 4.578973, 31.784216], [1.690588, 4.580245, 39.853337], [4.563232, 4.078084, 24.605676], [4.571316, 4.059527, 32.628493], [4.570424, 4.060835, 40.696193], [4.626665, 3.998483, 0.454134], [0.569386, 0.202026, 26.142766], [0.571064, 0.181458, 34.223471], [0.565614, 0.184228, 42.29266], [2.31584, 3.034329, 26.150477], [2.308436, 3.060958, 34.223471], [2.307695, 3.063876, 42.290118], [1.193233, 1.696195, 28.595534], [1.187684, 1.699473, 36.662726], [1.180143, 1.70466, 44.722538], [4.076287, 1.181492, 27.755456], [4.067184, 1.180027, 35.818448], [4.060202, 1.180882, 43.897928], [1.697755, 4.57861, 28.582574], [1.691816, 4.578973, 36.662726], [1.682325, 4.578536, 44.723757], [4.578528, 4.055527, 27.756299], [4.571316, 4.059527, 35.818448], [4.565528, 4.063646, 43.884275], [5.205132, 5.60012, 22.114057], [5.192187, 5.57602, 30.187629], [5.187936, 5.577542, 38.257704], [5.189917, 5.558258, 46.335946], [3.450773, 2.696462, 30.190054], [3.450564, 2.698042, 38.257704], [3.443765, 2.725601, 46.327984], [-0.005374, -0.031231, 24.122101], [0.0, 0.0, 32.206354], [-0.001702, 0.001366, 40.275065], [2.902138, 2.898808, 24.147652], [2.8795, 2.8795, 32.206354], [2.879036, 2.880943, 40.274481], [2.858238, 2.861963, -0.012964], [0.002309, -0.002421, 28.169745], [0.0, 0.0, 36.240587], [-0.002898, 0.003593, 44.309829], [2.884962, 2.875714, 28.172362], [2.8795, 2.8795, 36.240587], [2.873861, 2.884476, 44.307007], [2.930635, 5.523866, 26.157078], [2.932813, 5.525317, 34.223471], [2.929348, 5.528464, 42.29269], [5.708618, 2.634135, 26.159526], [5.705687, 2.645817, 34.223471], [5.705285, 2.649618, 42.293034], [2.861742, 0.230282, 22.12759], [2.828097, 0.23176, 30.187927], [2.826187, 0.233683, 38.257704], [2.828906, 0.236787, 46.321262], [0.053503, 3.110751, 30.187269], [0.053313, 3.113183, 38.257704], [0.050624, 3.125969, 46.319284]]}}, "run_times": ["r²SCAN relaxation of a strained layer in the DFT code, 4 runs (20 atoms): 56 to 65 s each on 16 vCPUs (Intel Xeon).", "r²SCAN bands and permittivity of a strained layer in the DFT code, 2 runs (20 atoms): 120 to 143 s each on 16 vCPUs (Intel Xeon).", "r²SCAN, HSE06, dielectric-dependent hybrid and spin–orbit levels of a strained layer in the DFT code, 2 runs (20 atoms): 227 to 383 s each on 16 vCPUs (Intel Xeon).", "r²SCAN relaxation of the superlattice (120 atoms): 802 s on 16 vCPUs (Intel Xeon)."]}